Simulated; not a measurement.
{"formula": "Zr3Mn2Pd", "space_group": "P4/mmm", "property": "orbital make-up of the electronic states", "method": {"name": "r²SCAN, with Löwdin's projections of the states", "program": "our DFT code", "known_error": "In our tests on 61 crystals, our DFT code and VASP agreed within 0.05 eV on a centre and 1 point on a share nine times in ten, but another choice of orbitals often changes a share by 10 to 60% of itself, and typically moves a centre by 0.1 eV, or by 0.3 for an early metal's d and 0.7 for a metal's p."}, "notes": ["Our DFT code projects the states on free atoms' orbitals, made orthogonal by Löwdin's method, and our own script averages over energy, so counts and shares are approximate.", "A shell's centre is the mean energy of the middle 80% of its filled states, over all its element's atoms, and its marks are the means around their 10% and 90% points. Its count includes its share of the bonds, so a formally empty shell has one too.", "Energies are from the Fermi level, and states are counted down to −12 eV, or −17 for Zr 4d. A shell may have gaps between its marks, so its centre is a mean and needn't be a level. Weight in a distant band can pull a mark far out, and the centre too.", "Densities of states are of both spins, and are converged to about 5%, except beside narrow peaks and in dips. Those at the Fermi level are averaged over about 0.1 eV, so beside a steep edge they take in its tail.", "The rest of the states lies in shells that aren't named, such as most elements' outer s, or in no orbital, as between the atoms. Most metals' empty p shells aren't projected on, so their neighbours' counts and shares take in part of that weight.", "The remaining notes are on the crystal's structure and ground state.", "r²SCAN can give a metal moments that are too large, or that the real one lacks, and can choose the wrong order.", "r²SCAN's large moments on Mn made several metals' volumes over 5% too large in our tests."], "structure": {"cell": {"a": 3.177, "c": 11.171}, "sites": [["Zr", "1a", 0, 0, 0], ["Zr", "2g", 0, 0, 0.3357], ["Mn", "2h", 0.5, 0.5, 0.1712], ["Pd", "1d", 0.5, 0.5, 0.5]], "relaxed_in": "r²SCAN", "starting_structure": "a calculated one from the Alexandria database"}, "values": {"filled_shells": {"Zr 4d": {"electrons_per_atom": 3.2, "centre_eV": -1.94, "lower_mark_eV": -4.1, "upper_mark_eV": -0.3}, "Mn 3d": {"electrons_per_atom": 5.6, "centre_eV": -2.77, "lower_mark_eV": -3.7, "upper_mark_eV": -1.0}, "Pd 4d": {"electrons_per_atom": 9.2, "centre_eV": -3.7, "lower_mark_eV": -4.6, "upper_mark_eV": -2.1}}, "states_at_the_fermi_level_per_eV_per_atom": 0.74, "mean_states_per_eV_per_atom_in_ranges_from_the_fermi_level": {"−1.5 to 0 eV": 0.86, "−0.3 to 0 eV": 0.84, "0 to 0.3 eV": 0.74, "0 to 1.5 eV": 1.05}, "shares_at_the_fermi_level_percent": {"Zr 4d": 54, "Mn 3d": 23, "Pd 4d": 4, "the rest": 20}, "states_at_the_fermi_level_per_eV_per_atom_of_its_element": {"Zr 4d": 0.79, "Mn 3d": 0.5, "Pd 4d": 0.19}}, "ground_state": {"method": "r²SCAN", "program": "our DFT code", "energy_above_hull_meV_per_atom": 94, "magnetic_order": "ferrimagnetic"}, "notes_on_the_results": {"notes": ["Within 1.5 eV of the Fermi level the density of states, per eV and atom and averaged over about 0.1 eV, is highest (1.36) at +0.95 eV. Within 1.5 eV of the Fermi level it is lowest (0.70) at the lower end of that range."]}, "run_times": {"this_property": ["Our DFT code, r²SCAN single point with density of states (6 atoms, 484 k-points, 2,646-point k-mesh for the density of states, spin-polarised): 22 s on 16 vCPUs (AMD EPYC)."]}}